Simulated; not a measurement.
{"formula": "Ca4MgSi2N6", "space_group": "Fddd", "property": "lattice thermal conductivity", "of": {"temperature_K": 600}, "method": {"name": "the phonons' Boltzmann equation with three-phonon, four-phonon and isotope scattering, and wave-like tunnelling between branches, on forces from r²SCAN", "program": "The DFT code, phono3py 4.13 and FourPhonon 1.3, with our own scripts for the force constants", "known_error": "In our test of r²SCAN near 300 K on 7 crystals with such strongly damped phonons, it was typically a factor of 1.4 from the measured value, and mostly too low."}, "notes": ["Ca and Mg are ordered here on sites with like surroundings, over which a real sample may mix them at random. The conductivity is the ordered model's. Scattering by disorder is left out, so the disordered alloy's may be several times lower, above all where it mixes unlike masses.", "The conductivity is a mean over directions, for the perfect lattice as it is at 0 K, whether or not that survives to this temperature.", "The force constants were fitted to the forces in 54 randomly displaced supercells, with Born charges found by perturbation theory with r²SCAN.", "The strongest bonds set the cubic forces' share, which says little of a loosely held atom.", "The carriers' medians are weighted by the heat that each mode carries, and that of the free path needn't be the product of the other two. These medians follow whichever modes still carry the heat, so more scattering can raise them.", "Branches are counted from the lowest at each wavevector.", "The phonons' mesh has 180 wavevectors, and a listed mode's share of the heat is that of all its equivalent wavevectors together. The modes nearest Γ also stand for the longer waves that the mesh misses, so their shares, and those of the lowest frequencies, depend on the mesh. The four-phonon rates are sampled at random, so the lifetime and share of a mode that is scattered mostly that way can be far off.", "Tunnelling between branches is in the conductivity, and is left out of the shares of the heat and of the medians.", "An element's sites are numbered in the order in which the structure lists them.", "Wavevectors q are in the reciprocal axes of the conventional cell.", "The remaining notes are on the crystal's structure and ground state.", "The gap in r²SCAN is typically 20 to 30% too narrow, by our tests."], "caution": "Some of these results are doubtful; see the notes after them.", "structure": {"origin_choice": 2, "cell": {"a": 7.559, "b": 9.624, "c": 19.273}, "sites": [["Ca", "16g", 0.125, 0.125, 0.2876], ["Ca", "16g", 0.125, 0.125, 0.4729], ["Mg", "8a", 0.125, 0.125, 0.125], ["Si", "16e", 0.4682, 0.125, 0.125], ["N", "16f", 0.125, 0.4852, 0.125], ["N", "32h", 0.0884, 0.371, 0.4481]], "relaxed_in": "r²SCAN", "starting_structure": "a guess, made by putting other elements into another crystal's structure, and relaxing or resizing it with learned potentials"}, "values": {"conductivity_W_per_m_K": 2.3, "conductivity_by_axis_W_per_m_K": {"a": 3.3, "b": 1.8, "c": 1.9}, "isotopically_pure_conductivity_W_per_m_K": 2.3, "conductivity_in_100_nm_grains_W_per_m_K": 2.2, "conductivity_by_axis_within_one_100_nm_grain_W_per_m_K": {"a": 3.3, "b": 1.7, "c": 1.7}, "frequency_below_which_heat_is_carried_in_100_nm_grains_cm-1": {"50%": 191, "90%": 465}, "percent_of_heat_by_the_lowest_three_branches_in_100_nm_grains": 25, "lattice_thermal_diffusivity_mm2_per_s": 0.83, "isochoric_heat_capacity_MJ_per_m3_K": 2.79, "heat_carriers": {"median_free_path_nm": 2.0, "median_speed_km_per_s": 3.3, "median_lifetime_ps": 0.6, "percent_of_heat_capacity_that_carries_half_the_heat": 3.5}, "frequency_below_which_heat_is_carried_cm-1": {"50%": 174, "90%": 461}, "percent_of_heat_by_frequency_cm-1": {"0 to 100": 37, "100 to 200": 17, "200 to 300": 15, "300 to 400": 14, "400 to 500": 8, "500 to 600": 3, "600 to 700": 0, "700 to 800": 2, "over 800": 3}, "percent_of_heat_by_branch": {"1": 8, "2": 14, "3": 7, "4": 5, "5": 7, "6": 2, "7 to 78": 59}, "modes_that_carry_the_most_heat": [{"branch": 3, "at": "q = (0, 0, 1/3)", "equivalent_wavevectors": 2, "frequency_cm-1": 47, "speed_km_per_s": 8.0, "lifetime_ps": 6.8, "percent_of_heat": 3.8}, {"branch": 2, "at": "q = (1/5, 0, 1/3)", "equivalent_wavevectors": 4, "frequency_cm-1": 51, "speed_km_per_s": 5.6, "lifetime_ps": 3.6, "percent_of_heat": 3.0}, {"branch": 5, "at": "q = (0, 1/3, 1/3)", "equivalent_wavevectors": 4, "frequency_cm-1": 96, "speed_km_per_s": 6.5, "lifetime_ps": 2.0, "percent_of_heat": 2.9}, {"branch": 2, "at": "q = (0, 0, 1/3)", "equivalent_wavevectors": 2, "frequency_cm-1": 24, "speed_km_per_s": 4.2, "lifetime_ps": 19, "percent_of_heat": 2.9}, {"branch": 2, "at": "q = (0, 1/3, 0)", "equivalent_wavevectors": 2, "frequency_cm-1": 48, "speed_km_per_s": 3.8, "lifetime_ps": 5.7, "percent_of_heat": 1.8}, {"branch": 5, "at": "q = (0, 1/3, 0)", "equivalent_wavevectors": 2, "frequency_cm-1": 87, "speed_km_per_s": 6.5, "lifetime_ps": 1.9, "percent_of_heat": 1.8}, {"branch": 2, "at": "q = (0, 1/3, 1/3)", "equivalent_wavevectors": 4, "frequency_cm-1": 55, "speed_km_per_s": 3.9, "lifetime_ps": 2.6, "percent_of_heat": 1.4}, {"branch": 4, "at": "q = (1/5, 0, 0)", "equivalent_wavevectors": 2, "frequency_cm-1": 78, "speed_km_per_s": 7.1, "lifetime_ps": 1.5, "percent_of_heat": 1.2}], "heat_capacity_weighted_anharmonic_linewidth_percent_of_frequency": 4.8, "cubic_forces_at_classical_thermal_displacements_percent_of_harmonic": 20, "four_phonon_percent_of_heat_carrying_phonons_scattering": 23, "tunnelling_percent_of_conductivity": 38}, "ground_state": {"method": "r²SCAN", "program": "dft", "energy_above_hull_meV_per_atom": 0, "magnetic_order": "none"}, "notes_on_the_results": {"notes": ["The conductivity would be 22% higher without four-phonon scattering, and 1% higher in the relaxation-time approximation.", "Our own correction for the longest sound waves, which phono3py's mesh samples poorly, gives 5% of the conductivity.", "The grains' walls are taken to scatter every phonon. The conductivity in grains includes 0.88 W/(m K) of tunnelling, which was calculated again with the walls' scattering added to the modes' widths. The values by axis within one grain include tunnelling.", "Tunnelling isn't calculated again for the mean values without four-phonon scattering and with one isotope of each element, but is held at 0.88 W/(m K).", "By the fitted force constants, the lowest optical mode at Γ is 60 cm⁻¹, with 72% of its kinetic energy on Ca (69% on Ca2) and 21% on N (11% on N1); and the lowest mode of the waves that double the cell, at the zone-boundary point q = (0, 0, 1), is 50 cm⁻¹, moving the atoms mostly along a, with 80% of its kinetic energy on Ca (62% on Ca2 and 18% on Ca1) and 11% on N. A mode can be low because its atoms are heavy, so these shares needn't show which atom is held most loosely.", "At 600 K its phonons are strongly damped. Heat then also shifts their frequencies, which is left out, and can change the value by a third or more.", "A separate calculation of its harmonic spectrum, by frozen waves, found no imaginary mode at its own wavevectors."]}, "run_times": {"this_property": ["Drawing of randomly displaced supercells: 2 s on 4 vCPUs (Intel Xeon).", "r²SCAN single point, 56 runs: from 9 s (78 atoms, 4 k-points) to 38 s (130 atoms, 6 k-points) on 16 vCPUs (AMD EPYC), summing to 16 min.", "r²SCAN single point, 2 runs (78 atoms, 2 k-points): 16 to 19 s each on 4 vCPUs (AMD EPYC).", "r²SCAN DFPT permittivity and Born charges with their ground state (26 atoms, 32 k-points, further k-points of its own for the field's response): 17 s on 16 vCPUs (AMD EPYC).", "phono3py and FourPhonon, phonon Boltzmann transport with three-phonon scattering and randomly sampled four-phonon processes, after a fit of force constants to given forces (26 atoms, 180 three-phonon q-points): 4.1 min on 16 vCPUs (Intel Xeon).", "Together these used 5.4 vCPU-hours."]}}